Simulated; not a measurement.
{"material": "amorphous Hf₅₅Nb₄₅ oxide", "family": "amorphous high-κ oxides", "design": {"base": "Hf", "second": "Nb", "second_percent": 45, "third": null, "third_percent": 0, "fourth": null, "fourth_percent": 0, "nitrogen": 0}, "nominal_atomic_percent": {"Hf": 17.05, "Nb": 13.95, "O": 68.99}, "method": "One cell of this glass, which learned potentials quenched from the melt and DFT then relaxed. One cell's values scatter about the glass's. Springs kept the hot anions from pairing. So fast a quench leaves more disorder than a real glass has, and the composition may really crystallise or unmix. VASP then calculated the cells in r²SCAN+rVV10 at one k-point, without spin. A cell counts as relaxed if no force is over 0.15 eV/Å. A learned potential proposes how the ions follow a strain or a field, and directions in which it slides are pinned. That can leave one cell's modulus a fifth too high. The moduli are Voigt's averages, an upper bound. Neighbours are counted within 1.32 times the cation's usual distance to its three nearest anions, and their means are over the cations. The mean bond length averages each kind of bond's median. The formation energy is from the elements' crystals and molecules, whose runs had their own cutoff and k-meshes, with no correction. The electrons' responses are plain r²SCAN's. The spectrum is of independent electrons on a finer mesh, with the empty bands raised by HSE06's shift. Tauc's line is fitted where α is 30,000 to 200,000 per cm, and no gap is given where it ends well below the cells' lowest transitions. The index is at 633 nm, from ε∞ in a finite field, with that spectrum's dispersion.", "check_against_measurements": {"summary": "Against measurements on dense films and bulk glasses of oxides and oxynitrides, this method's mean error, and its root-mean-square error in a change, were: density 1% low and 5% (45 cases); Young's modulus 18% low and 21% (29 cases); index 1% high and 3% (34 cases); dielectric constant κ 3% low and 37% (76 cases); Tauc gap 13% low and 23% (31 cases, and 1 with no value). Over amorphous materials of all sorts, they were 1% high and 2% for 50 bond lengths, and 1% high and 13% for 53 coordination numbers. No formation energy or thermal conductivity was compared.", "properties": {"density": {"bar": "met", "least_change_taken_as_resolved": "12%"}, "Young's modulus": {"bar": "missed, with an error in a change of 21% (23% among films), against a bar of 11% and 64% for predicting no change", "least_change_taken_as_resolved": "26%"}, "refractive index": {"bar": "missed, with an error in a change of 4.1% among films, against a bar of 3.5% and 19% for predicting no change", "least_change_taken_as_resolved": "7%"}, "dielectric constant κ": {"bar": "missed, with an error in a change of 37% (45% among films), against a bar of 15% and 90% for predicting no change", "least_change_taken_as_resolved": "57%"}, "Tauc gap": {"bar": "missed, with an error in a change of 23%, against a bar of 9% and 39% for predicting no change", "least_change_taken_as_resolved": "26%"}, "mean bond length": {"bar": "missed, with an error in a change of 2.7% among films, against a bar of 2% and 22% for predicting no change", "least_change_taken_as_resolved": "4%"}, "mean coordination number": {"bar": "missed, with an error in a change of 13% (15% among films), against a bar of 10% and 69% for predicting no change", "least_change_taken_as_resolved": "17%"}}}, "atoms_in_the_cell": {"Hf": 17, "Nb": 14, "O": 69}, "density_g_per_cm3": 6.683, "youngs_modulus_gpa": 113.66, "mean_coordination": 6.065, "mean_bond_length_angstrom": 2.046, "formation_energy_ev_per_atom": -3.283, "bulk_modulus_gpa": 83.329, "shear_modulus_gpa": 44.654, "failures": [], "structure_from_the_learned_potential": {"cubic_cell_side_angstrom": 11.05, "positions_angstrom": {"Hf": [[6.684, 5.045, 6.96], [5.524, 2.616, 0.596], [1.704, 5.354, 4.276], [8.105, 9.324, 4.235], [9.231, 4.081, 4.266], [0.889, 9.831, 0.341], [4.564, 10.641, 0.24], [9.581, 6.88, 10.511], [3.615, 7.73, 1.522], [2.059, 3.056, 7.492], [1.839, 1.888, 10.612], [7.886, 1.433, 6.391], [4.645, 2.792, 4.734], [3.987, 4.828, 9.845], [5.994, 9.625, 6.986], [3.064, 4.052, 1.879], [10.747, 0.862, 5.497]], "Nb": [[0.681, 8.941, 3.742], [8.348, 9.809, 0.451], [4.15, 10.096, 3.922], [3.6, 5.912, 6.889], [7.394, 6.571, 2.146], [6.751, 1.166, 3.095], [10.098, 1.236, 9.157], [1.777, 7.075, 9.248], [5.333, 6.603, 4.42], [5.971, 7.867, 10.25], [5.218, 2.161, 8.303], [0.029, 4.424, 0.956], [9.955, 1.517, 2.082], [8.061, 4.08, 10.101]], "O": [[2.377, 5.133, 8.544], [5.232, 4.636, 5.324], [0.501, 0.28, 9.913], [3.08, 3.629, 3.847], [10.924, 1.635, 3.629], [0.271, 10.059, 5.252], [1.818, 3.989, 0.111], [3.269, 2.658, 9.179], [6.968, 7.564, 4.146], [5.624, 2.824, 2.795], [1.132, 4.424, 2.507], [8.686, 5.727, 3.074], [5.926, 5.585, 2.971], [5.794, 3.496, 9.721], [8.955, 0.154, 10.279], [5.529, 6.774, 6.511], [9.353, 2.583, 5.761], [5.839, 0.779, 1.425], [1.008, 7.283, 4.352], [9.847, 3.63, 2.134], [10.986, 6.733, 9.089], [3.38, 6.472, 5.107], [3.994, 2.221, 6.752], [10.956, 4.729, 4.783], [6.24, 0.533, 7.524], [4.636, 4.506, 0.693], [1.561, 8.78, 9.799], [8.702, 0.149, 4.99], [2.574, 0.015, 0.061], [0.615, 2.556, 8.902], [7.489, 3.072, 0.542], [10.797, 6.274, 0.955], [6.511, 1.808, 4.98], [6.699, 2.974, 7.313], [7.986, 4.951, 5.568], [2.838, 6.485, 10.736], [5.618, 8.851, 8.675], [7.899, 5.858, 0.401], [9.703, 0.604, 7.458], [7.998, 8.408, 1.88], [2.261, 4.597, 6.17], [3.033, 6.022, 2.459], [4.679, 4.557, 7.822], [8.38, 0.137, 1.918], [10.954, 10.975, 1.675], [3.43, 2.208, 0.953], [7.656, 9.115, 6.171], [7.704, 5.321, 8.695], [2.35, 10.04, 3.94], [5.268, 6.321, 9.53], [10.978, 2.257, 0.483], [6.448, 10.369, 3.672], [6.549, 9.856, 0.003], [8.334, 2.227, 3.177], [7.93, 8.089, 10.131], [9.844, 4.639, 10.37], [1.218, 1.76, 6.34], [10.096, 8.829, 0.057], [9.905, 8.878, 3.451], [4.554, 9.522, 5.698], [4.148, 9.791, 1.981], [5.624, 7.294, 1.05], [4.444, 7.979, 3.459], [5.184, 1.108, 9.948], [8.717, 2.607, 9.11], [4.184, 8.755, 10.734], [2.832, 7.455, 7.67], [1.623, 8.637, 1.831], [4.357, 0.88, 3.957]]}}, "structure_relaxed_by_dft": {"cubic_cell_side_angstrom": 11.056, "positions_angstrom": {"Hf": [[6.693, 5.036, 6.96], [5.522, 2.616, 0.596], [1.699, 5.355, 4.275], [8.098, 9.327, 4.221], [9.23, 4.065, 4.26], [0.904, 9.857, 0.349], [4.584, 10.635, 0.233], [9.607, 6.89, 10.522], [3.612, 7.74, 1.531], [2.078, 3.06, 7.486], [1.856, 1.888, 10.615], [7.871, 1.418, 6.391], [4.646, 2.79, 4.718], [3.985, 4.842, 9.86], [5.98, 9.594, 6.987], [3.058, 4.054, 1.878], [10.74, 0.868, 5.51]], "Nb": [[0.676, 8.948, 3.725], [8.374, 9.805, 0.45], [4.144, 10.099, 3.924], [3.596, 5.911, 6.905], [7.375, 6.583, 2.163], [6.762, 1.147, 3.1], [10.115, 1.258, 9.17], [1.789, 7.105, 9.257], [5.313, 6.593, 4.424], [5.999, 7.864, 10.27], [5.221, 2.166, 8.304], [0.032, 4.426, 0.944], [9.958, 1.521, 2.091], [8.042, 4.118, 10.138]], "O": [[2.388, 5.146, 8.541], [5.242, 4.626, 5.335], [0.507, 0.294, 9.944], [3.075, 3.636, 3.848], [10.915, 1.657, 3.639], [0.26, 10.075, 5.234], [1.822, 3.989, 0.102], [3.287, 2.665, 9.183], [6.949, 7.568, 4.115], [5.618, 2.818, 2.789], [1.137, 4.455, 2.498], [8.662, 5.703, 3.055], [5.918, 5.576, 2.979], [5.8, 3.502, 9.731], [8.978, 0.159, 10.32], [5.535, 6.774, 6.502], [9.333, 2.574, 5.749], [5.856, 0.779, 1.418], [1.034, 7.295, 4.344], [9.862, 3.631, 2.134], [11.012, 6.742, 9.11], [3.385, 6.451, 5.108], [3.994, 2.229, 6.751], [10.953, 4.735, 4.771], [6.215, 0.519, 7.498], [4.64, 4.499, 0.691], [1.564, 8.804, 9.81], [8.686, 0.147, 4.964], [2.594, 0.015, 0.063], [0.639, 2.546, 8.907], [7.489, 3.085, 0.559], [10.809, 6.285, 0.967], [6.513, 1.824, 4.975], [6.73, 2.967, 7.34], [7.982, 4.954, 5.555], [2.838, 6.486, 10.746], [5.632, 8.858, 8.705], [7.88, 5.883, 0.373], [9.691, 0.625, 7.466], [7.994, 8.425, 1.893], [2.251, 4.603, 6.175], [3.064, 6.018, 2.469], [4.679, 4.547, 7.824], [8.39, 0.125, 1.947], [10.969, 10.976, 1.701], [3.44, 2.21, 0.95], [7.647, 9.116, 6.166], [7.705, 5.321, 8.693], [2.341, 10.054, 3.925], [5.276, 6.321, 9.535], [10.996, 2.263, 0.49], [6.427, 10.366, 3.665], [6.556, 9.836, 0.016], [8.337, 2.241, 3.169], [7.972, 8.123, 10.127], [9.849, 4.658, 10.387], [1.209, 1.776, 6.339], [10.116, 8.835, 0.084], [9.903, 8.859, 3.46], [4.538, 9.512, 5.7], [4.167, 9.792, 1.977], [5.626, 7.294, 1.059], [4.425, 7.988, 3.471], [5.182, 1.1, 9.939], [8.757, 2.621, 9.184], [4.196, 8.74, 10.74], [2.848, 7.467, 7.675], [1.644, 8.635, 1.815], [4.349, 0.883, 3.972]]}}, "run_times": ["melt and quench on the learned potential PET-MAD-S 1.6, 6 runs (100 atoms): 3,947 to 4,728 s each on 4 vCPUs (Intel Xeon).", "r²SCAN+rVV10 relaxation in VASP, 6 runs (100 atoms): 287 to 508 s each on 16 vCPUs (AMD EPYC, Intel Xeon).", "r²SCAN response to a field in VASP, 4 runs (100 atoms): 1,247 to 2,788 s each on 16 vCPUs (AMD EPYC, Intel Xeon).", "r²SCAN+rVV10 force constants in VASP, 4 runs (100 atoms): 535 to 1,155 s each on 16 vCPUs (AMD EPYC, Intel Xeon).", "r²SCAN+rVV10 elastic constants in VASP, 6 runs (100 atoms): 1,023 to 1,636 s each on 16 vCPUs (AMD EPYC, Intel Xeon).", "HSE06 levels in VASP, 4 runs (100 atoms): 189 to 451 s each on 16 vCPUs (AMD EPYC, Intel Xeon).", "r²SCAN optical spectrum in VASP, 4 runs (100 atoms): 554 to 690 s each on 16 vCPUs (Intel Xeon).", "r²SCAN response to a field in VASP (again, by damped steps, as the Born charges had missed their sum rule) (100 atoms): 7,608 s on 16 vCPUs (AMD EPYC)."]}